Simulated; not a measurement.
{"formula": "Ni3(BO3)2", "space_group": "Pnnm", "property": "the electronic permittivity and Born charges in a chosen functional, on the same structure", "method": {"name": "the electrons' response, starting from the crystal as relaxed in r²SCAN+U (U = 2.4 eV on Ni)", "program": "our DFT code", "settings": {"functional": "hse06"}, "run_in": "HSE06", "as_run": ["Our DFT code calculated the response to a field by perturbation theory in HSE06, on the structure from r²SCAN+U, in its magnetic order and averaged over that order's domains."], "by_quantity": ["birefringence: HSE06, on the structure from r²SCAN+U, of the electrons alone, at long wavelengths; in size", "electronic permittivity: HSE06, on the structure from r²SCAN+U", "refractive index: HSE06, on the structure from r²SCAN+U, of the electrons alone, at long wavelengths"], "in_general": "Perturbation theory in the chosen functional, with no U, gives the electrons' response to a uniform field, with local fields and exchange and correlation. The structure and magnetic order stay the ground state's, so a difference between functionals is the electrons' alone. Against about 20 crystals' measurements, the mean permittivity in PBEsol was typically 10% high, in r²SCAN 4% high and in HSE06 2% off, more at narrow gaps. Our DFT code, or in a repeat VASP, gives the permittivity and the Born charges, and our own scripts impose the crystal's symmetry and the charges' sum rule, and take square roots for the indices."}, "structure": {"cell": {"a": 4.467, "b": 5.408, "c": 8.312}, "sites": [["Ni", "2a", 0, 0, 0], ["Ni", "4f", 0, 0.5, 0.1838], ["B", "4g", 0.4577, 0.254, 0], ["O", "4g", 0.2468, 0.6763, 0], ["O", "8h", 0.2007, 0.702, 0.3598]], "relaxed_in": "r²SCAN+U (U = 2.4 eV on Ni)", "starting_structure": "a measured one from the Crystallography Open Database"}, "values": {"electronic_permittivity_in_HSE06": 3.61, "refractive_index_in_HSE06": 1.899, "birefringence_in_HSE06": 0.056}, "notes_on_the_results": {"notes": ["Our DFT code calculated the response to a field by perturbation theory in HSE06, on the structure from r²SCAN+U, in its magnetic order and averaged over that order's domains.", "Electronic permittivity ε∞, with the ions held: 3.73 along a, 3.58 along b and 3.52 along c, with a mean of 3.61. Well below the gap and above the vibrations, the mean gives a refractive index of 1.899, and the birefringence is 0.056.", "Born charges in e, as means over directions: Ni1 +2.00 (principal values +1.40, +2.08 and +2.51), Ni2 +2.20, B +2.29 (principal values +1.28, +2.37 and +3.22), O1 −1.90 (principal values −2.68, −1.73 and −1.29), O2 −1.80 (principal values −2.18, −1.71 and −1.49)."]}, "run_times": {"this_calculation": ["Our DFT code, HSE06 single point (44 atoms, 9 k-points, spin-polarised): 2.9 min on 16 vCPUs (AMD EPYC).", "Our DFT code, HSE06 DFPT permittivity and Born charges with their ground state (44 atoms, 9 k-points, spin-polarised): 31 min on 32 vCPUs (Intel Xeon).", "Together these used 17 vCPU-hours."]}}